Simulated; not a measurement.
{"formula": "AlTiO3", "space_group": "P1", "property": "band gap", "method": {"name": "HSE06, without phonons or spin–orbit coupling", "program": "dft", "known_error": "In our tests on seven magnetic oxides of Ti or V, HSE06's gap was 0.9 to 2.2 eV wider than the measured one."}, "notes": ["Whether the gap is direct is judged in the zone of the magnetic cell, which is twice as large as the crystal's primitive cell and folds its bands.", "HSE06 can hold up moments and open a false gap in a compound that is really a metal, as many with one d electron or a mixed valence are.", "The remaining notes are on the crystal's structure and ground state.", "The crystal's structure is within 0.1 Å of space group P-1.", "r²SCAN+U can choose the wrong magnetic order, or give one to a crystal that really has none.", "A U can give moments to a compound with one d electron that really has none, as it does the metal SrVO₃, and VO₂, whose ions really pair.", "With a U, an order of the d orbitals can distort a crystal far more than it really does."], "values": {"band_gap_eV": 2.29, "gap_type": "indirect", "least_direct_gap_eV": 2.34, "sizes_of_the_largest_moments_within_atomic_spheres_μB": {"Ti": 0.67}}, "structure": {"cell": {"a": 4.926, "b": 4.933, "c": 5.328, "alpha": 63.46, "beta": 63.83, "gamma": 60.2}, "sites": [["Al", "1a", 0, 0, 0], ["Al", "1a", 0.3038, 0.3044, 0.0909], ["Ti", "1a", 0.5147, 0.5011, 0.4851], ["Ti", "1a", 0.7854, 0.8113, 0.6061], ["O", "1a", 0.1069, 0.7061, 0.8117], ["O", "1a", 0.2078, 0.5893, 0.2889], ["O", "1a", 0.3817, 0.0916, 0.8098], ["O", "1a", 0.6009, 0.9258, 0.2712], ["O", "1a", 0.7113, 0.3762, 0.8073], ["O", "1a", 0.9366, 0.199, 0.2771]], "relaxed_in": "r²SCAN+U (U = 1.4 eV on Ti)", "starting_structure": "a calculated one from the Alexandria database"}, "ground_state": {"method": "r²SCAN+U", "program": "dft", "energy_above_hull_meV_per_atom": 33, "band_gap_eV": 1.4, "magnetic_order": "antiferromagnetic"}, "notes_on_the_results": {"notes": ["The remaining notes are on the crystal's structure and ground state.", "The crystal's relaxation began in space group R-3 with 10 atoms in the primitive cell, and didn't keep that symmetry."]}, "run_times": {"this_property": ["HSE06 single point with band energies (20 atoms, 48 k-points, bands at 2 k-points, spin-polarised): 1.8 min on 16 vCPUs (AMD EPYC)."]}}